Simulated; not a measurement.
{"formula": "La4Al2O9", "space_group": "P2_1/c", "property": "surface energy and band edges", "of": {"face": "(2 0 -1)", "termination": "AlO2, with La4O5 at 0.25 Å beneath it as cut"}, "method": {"name": "r²SCAN on a slab, with HSE06 for the band edges that are marked so", "program": "dft", "known_error": "In our tests on ten faces, ionisation energies were on average 0.4 eV off in HSE06 and 0.8 in r²SCAN, and up to 1.1 and 1.7 too low (MgO), and seven faces' affinities 0.3 and 0.4 eV off on average, and up to 0.9 and 1.2; the surface energy is untested."}, "notes": ["The band edges are the crystal's own, and leave out the face's states in the gap.", "The cut breaks 13.4 La–O (2.37 to 2.81 Å) and 1.7 Al–O (1.76 to 1.77 Å) bonds per nm², for the two new faces together.", "The slab is bare and stoichiometric. A learned potential (PET-OMat) chose its cut and starting positions, from which r²SCAN relaxed it, with its middle held. A reconstruction may have been missed.", "The remaining notes are on the crystal's structure and ground state.", "The gap in r²SCAN is typically 20 to 30% too narrow, by our tests."], "caution": "Some of these results are doubtful; see the notes after them.", "structure": {"cell": {"a": 7.946, "b": 11.087, "c": 11.449, "beta": 109.82}, "sites": [["La", "4e", 0.0246, 0.0943, 0.2922], ["La", "4e", 0.1667, 0.6256, 0.5737], ["La", "4e", 0.3369, 0.1262, 0.9173], ["La", "4e", 0.4721, 0.5811, 0.188], ["Al", "4e", 0.1503, 0.1937, 0.6229], ["Al", "4e", 0.2721, 0.6957, 0.8689], ["O", "4e", 0.0633, 0.7392, 0.8778], ["O", "4e", 0.0703, 0.0079, 0.8981], ["O", "4e", 0.1374, 0.2284, 0.4708], ["O", "4e", 0.2029, 0.0445, 0.6748], ["O", "4e", 0.2694, 0.7172, 0.2388], ["O", "4e", 0.281, 0.2156, 0.2471], ["O", "4e", 0.279, 0.5443, 0.8268], ["O", "4e", 0.4146, 0.7336, 0.0172], ["O", "4e", 0.4252, 0, 0.1064]], "relaxed_in": "r²SCAN", "starting_structure": "a calculated one from the Materials Project", "slab": {"atoms": 300, "thickness_A": 19.9, "surface_cell": {"a": 11.09, "b": 21.54, "gamma": 90.0}}}, "values": {"surface_energy_J_per_m2": 1.12, "ionisation_energy_eV": 5.32, "electron_affinity_eV": 0.57, "ionisation_energy_hse06_eV": 5.99, "electron_affinity_hse06_eV": 0.27, "gap_at_face_eV": 3.67, "filled_surface_states_above_valence_top_eV": 0.44, "empty_surface_states_below_conduction_bottom_eV": 0.65, "tensile_surface_stress_averaged_over_directions_N_per_m": 0.1, "outer_atoms_move_out_from_slab_middle_A": {"O": -0.16, "Al": -0.48}}, "ground_state": {"method": "r²SCAN", "program": "dft", "energy_above_hull_meV_per_atom": 12, "magnetic_order": "none"}, "notes_on_the_results": {"notes": ["Relaxing moves O atoms by up to 1.2 Å, so the values are of a face that has rearranged, and may no longer end as it was cut.", "The lowest of the face's empty states lies only 1.22 eV under the vacuum level, and so may reach well outside the face."]}, "run_times": {"this_property": ["The learned potential PET-OMat, first guess at the structure, which DFT may not use (60 atoms): 11 s on 4 vCPUs (AMD EPYC).", "The learned potential PET-OMat, screening and relaxations of candidate slabs, 6 runs: from 9 s (at most 128 atoms) to 15 min (at most 128 atoms, 9 faces) on 16 vCPUs (AMD EPYC), summing to 46 min.", "r²SCAN relaxation in a fixed cell, 6 runs (cell with vacuum): from 50 s (60 atoms, 6 k-points, 6 steps) to 4.2 min (300 atoms, 2 k-points, 6 steps) on 16 vCPUs (AMD EPYC), summing to 15 min.", "r²SCAN single point, 12 runs: from 19 s (60 atoms, 18 k-points) to 2.6 min (180 atoms, 6 k-points, cell with vacuum) on 16 vCPUs (AMD EPYC), summing to 12 min.", "r²SCAN single point with band energies, 5 runs: from 11 s (60 atoms, 6 k-points, bands at 1 k-point) to 9.9 min (300 atoms, 2 k-points, bands at 10 k-points, cell with vacuum) on 16 vCPUs (AMD EPYC), summing to 20 min.", "HSE06 single point with band energies (60 atoms, 6 k-points, bands at 1 k-point): 33 s on 32 vCPUs (AMD EPYC).", "HSE06 single point, 3 runs (cell with vacuum): from 1.9 min (60 atoms, 4 k-points) to 9.2 min (180 atoms, 2 k-points) on 16 vCPUs (AMD EPYC), summing to 14 min.", "Together these used 29 vCPU-hours.", "These runs were for 3 cuts of its faces together."]}}